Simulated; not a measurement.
{"formula": "ScMg3Pd12", "space_group": "P4/mmm", "property": "relaxed structure and formation energy", "method": {"name": "r²SCAN", "program": "dft", "known_error": "On alloys and other crystals with few anions or none in our tests, it missed measured formation enthalpies by 0.05 eV per atom and volumes by 1.5% on average. Its competing phases and elements may have used any of our builds. Put on one zero, their energies agreed within 0.13 meV per atom in nine of ten, but about one magnetic run in fifty ended in another state."}, "notes": ["A learned potential took the relaxation's first steps, and DFT finished it. No distortion of lower symmetry was looked for, except any that an order of spins or orbitals brings, so the crystal may be unstable against one.", "The hull is built from a list of measured and predicted phases of these elements, in the same method. Most of those were relaxed by a learned potential and then loosely by DFT, which in a few left the potential's cell as it was.", "In our tests the cohesive energies of 22 transition metals missed by 0.4 eV per atom on average, and a compound carries its elements' errors in proportion.", "The states at the Fermi level are averaged over about 0.1 eV.", "A label such as Mg1 counts that element's sites, in the structure's order.", "The formation energy is relative to hcp Sc (ferromagnetic in r²SCAN, unlike the real metal; the moments lower that metal by about 40 meV per Sc atom), hcp Mg and fcc Pd (ferromagnetic in r²SCAN, unlike the real metal; the moments lower that metal by about 10 meV per Pd atom).", "Our list of phases has no other structure of this formula, so none was compared."], "values": {"formation_energy_eV_per_atom": -0.562, "energy_above_hull_meV_per_atom": 8, "cohesive_energy_eV_per_atom": 4.21, "band_gap_eV": 0.0, "states_at_fermi_level_per_eV_per_atom": 0.86, "unenhanced_sommerfeld_coefficient_mJ_per_K2_per_mol_of_atoms": 2.02, "density_g_per_cm3": 9.45, "volume_Å3_per_atom": 15.33, "magnetic_order": "none", "dimensions_of_bonding": 3, "is_polar": false, "nearest_neighbours_Å": {"Mg–Pd": 2.78, "Pd–Pd": 2.78, "Sc–Pd": 2.79}, "neighbours": {"Sc": "12 Pd (4 at 2.79 and 8 at 2.80 Å) [cuboctahedron]", "Mg1 and Mg2": "12 Pd at 2.78 to 2.79 Å [cuboctahedron]", "Pd1": "4 Sc at 2.79 Å and 8 Pd at 2.80 Å [cuboctahedron]", "Pd2, Pd3 and Pd5": "8 Pd at 2.78 to 2.79 Å and 4 Mg at 2.78 to 2.79 Å [cuboctahedron]", "Pd4": "8 Pd (2 at 2.78, 4 at 2.79 and 2 at 2.80 Å), 2 Mg at 2.79 Å and 2 Sc at 2.80 Å [cuboctahedron]"}, "shortest_distances_of_other_pairs_Å": {"Mg–Mg": 3.9, "Sc–Sc": 3.95, "Sc–Mg": 3.95}, "lowest_mixture_of_other_formulas": [{"formula": "MgPd3", "space_group": "I4/mmm", "share_of_atoms": 0.75, "formation_energy_eV_per_atom": -0.471, "structure_is_from": "the Materials Project"}, {"formula": "ScPd3", "space_group": "Pm-3m", "share_of_atoms": 0.25, "formation_energy_eV_per_atom": -0.867, "structure_is_from": "the Materials Project"}], "energy_above_that_mixture_meV_per_atom": 8}, "structure": {"cell": {"a": 3.951, "c": 15.708}, "sites": [["Sc", "1a", 0, 0, 0], ["Mg", "1b", 0, 0, 0.5], ["Mg", "2g", 0, 0, 0.2518], ["Pd", "1c", 0.5, 0.5, 0], ["Pd", "1d", 0.5, 0.5, 0.5], ["Pd", "2h", 0.5, 0.5, 0.2515], ["Pd", "4i", 0, 0.5, 0.1265], ["Pd", "4i", 0, 0.5, 0.3759]], "relaxed_in": "r²SCAN", "before_relaxation": {"source": "a calculated one from the Alexandria database", "space_group": "P4/mmm", "cell": {"a": 3.983, "c": 15.89}, "sites": [["Sc", "1a", 0, 0, 0], ["Mg", "1b", 0, 0, 0.5], ["Mg", "2g", 0, 0, 0.2521], ["Pd", "1c", 0.5, 0.5, 0], ["Pd", "1d", 0.5, 0.5, 0.5], ["Pd", "2h", 0.5, 0.5, 0.2513], ["Pd", "4i", 0, 0.5, 0.1265], ["Pd", "4i", 0, 0.5, 0.376]]}}, "notes_on_the_results": {"notes": ["The relaxed crystal is itself among the listed phases, one from Alexandria.", "No lower state came from starting with parallel or opposed spins."]}, "run_times": {"relaxation_and_ground_state": ["The learned potential PET-MAD, first guess at the structure, which DFT may not use (16 atoms): 8 s on 4 vCPUs (Intel Xeon).", "r²SCAN single point, 3 runs (16 atoms): from 9 s (243 k-points, light settings) to 12 s (32 k-points, spin-polarised) on 4 vCPUs (AMD EPYC), summing to 30 s.", "r²SCAN single point, 19 runs: from 6 s to 23 s (both of those: 16 atoms, 243 k-points, spin-polarised, light settings) on 16 vCPUs, summing to 3.7 min.", "r²SCAN relaxation (16 atoms, 196 k-points, 4 steps): 6 s on 16 vCPUs (AMD EPYC).", "r²SCAN single point with band energies (16 atoms, 196 k-points, bands at 111 k-points): 11 s on 16 vCPUs (AMD EPYC).", "Together these used 66 vCPU-minutes."]}}